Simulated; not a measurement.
{"formula": "Ba2Rh2Ga3", "space_group": "C2/m", "property": "relaxed structure and formation energy", "method": {"name": "r²SCAN", "program": "dft", "known_error": "On alloys and other crystals with few anions or none in our tests, it missed measured formation enthalpies by 0.05 eV per atom and volumes by 1.5% on average. Its competing phases and elements may have used any of our builds. Put on one zero, their energies agreed within 0.13 meV per atom in nine of ten, but about one magnetic run in fifty ended in another state."}, "notes": ["A learned potential took the relaxation's first steps, and DFT finished it. No distortion of lower symmetry was looked for, except any that an order of spins or orbitals brings, so the crystal may be unstable against one.", "The hull is built from a list of measured and predicted phases of these elements, in the same method. Most of those were relaxed by a learned potential and then loosely by DFT, which in a few left the potential's cell as it was.", "In our tests the cohesive energies of 22 transition metals missed by 0.4 eV per atom on average, and a compound carries its elements' errors in proportion.", "The states at the Fermi level are averaged over about 0.1 eV.", "A label such as Ga1 counts that element's sites, in the structure's order.", "The formation energy is relative to bcc Ba, fcc Rh and α-Ga.", "Our list of phases has no other structure of this formula, so none was compared."], "structure": {"cell": {"a": 11.612, "b": 4.056, "c": 7.992, "beta": 121.11}, "sites": [["Ba", "4i", 0.3627, 0, 0.2444], ["Rh", "4i", 0.3849, 0, 0.7907], ["Ga", "2a", 0, 0, 0], ["Ga", "4i", 0.1611, 0, 0.4374]], "relaxed_in": "r²SCAN", "before_relaxation": {"source": "a calculated one from the Open Quantum Materials Database", "space_group": "C2/m", "cell": {"a": 11.732, "b": 4.091, "c": 8.005, "beta": 120.5}, "sites": [["Ba", "4i", 0.3619, 0, 0.2427], ["Rh", "4i", 0.3817, 0, 0.7911], ["Ga", "2a", 0, 0, 0], ["Ga", "4i", 0.1581, 0, 0.4362]]}}, "values": {"formation_energy_eV_per_atom": -0.609, "energy_above_hull_meV_per_atom": 64, "cohesive_energy_eV_per_atom": 3.96, "band_gap_eV": 0.0, "states_at_fermi_level_per_eV_per_atom": 0.47, "unenhanced_sommerfeld_coefficient_mJ_per_K2_per_mol_of_atoms": 1.1, "density_g_per_cm3": 7.11, "volume_Å3_per_atom": 23.02, "magnetic_order": "none", "dimensions_of_bonding": 3, "is_polar": false, "nearest_neighbours_Å": {"Rh–Ga": 2.53, "Ba–Rh": 3.09}, "neighbours": {"Ba": "4 Rh (1 at 3.09, 2 at 3.41 and 1 at 3.77 Å), 8 Ga at 3.37 to 3.70 Å and 5 Ba (1 at 3.66, 2 at 3.96 and 2 at 4.06 Å)", "Rh": "5 Ga (2 at 2.53, 2 at 2.59 and 1 at 2.67 Å), 1 Rh at 3.02 Å and 4 Ba (1 at 3.09, 2 at 3.41 and 1 at 3.77 Å)", "Ga1": "4 Rh at 2.53 Å, 2 Ga at 2.99 Å and 6 Ba (2 at 3.61 and 4 at 3.70 Å)", "Ga2": "3 Rh (2 at 2.59 and 1 at 2.67 Å), 3 Ga (2 at 2.69 and 1 at 2.99 Å) and 5 Ba (2 at 3.37, 1 at 3.40 and 2 at 3.60 Å)"}, "lowest_mixture_of_other_formulas": [{"formula": "BaRh2Ga2", "space_group": "Fddd", "share_of_atoms": 0.595, "formation_energy_eV_per_atom": -0.747, "structure_is_by_analogy": true}, {"formula": "Ba5Ga6", "space_group": "P6_3/mcm", "share_of_atoms": 0.262, "formation_energy_eV_per_atom": -0.515, "structure_is_from": "the Materials Project"}, {"formula": "BaRhGa", "space_group": "P4/nmm", "share_of_atoms": 0.143, "formation_energy_eV_per_atom": -0.653, "structure_is_from": "OQMD"}], "energy_above_that_mixture_meV_per_atom": 64}, "notes_on_the_results": {"notes": ["No lower state came from starting with parallel or opposed spins."]}, "run_times": {"relaxation_and_ground_state": ["The learned potential PET-MAD, first guess at the structure, which DFT may not use (7 atoms): 10 s on 4 vCPUs (Intel Xeon).", "r²SCAN single point, 7 runs (7 atoms): from 9 s (60 k-points, spin-polarised) to 20 s (200 k-points, spin-polarised, light settings) on 4 vCPUs (AMD EPYC), summing to 90 s.", "r²SCAN single point, 5 runs: from 10 s (7 atoms, 640 k-points) to 13 s (14 atoms, 120 k-points, spin-polarised, light settings) on 16 vCPUs (AMD EPYC), summing to 56 s.", "r²SCAN relaxation (7 atoms, 240 k-points, 6 steps): 16 s on 16 vCPUs (AMD EPYC).", "r²SCAN single point with band energies (7 atoms, 288 k-points, bands at 386 k-points): 10 s on 16 vCPUs (AMD EPYC).", "Together these used 29 vCPU-minutes."]}}